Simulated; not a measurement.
{"formula": "Ti5Mn4Al", "space_group": "P4/mmm", "property": "magnetocrystalline anisotropy and orbital moments", "method": {"name": "r²SCAN with spin–orbit coupling, in the projected form, by second variation, summed by tetrahedra", "program": "dft", "known_error": "On 20 ferromagnetic metals in our tests, given their measured structures and orders, it had the measured easy direction for 16 and the anisotropy constant within a factor of two for 10, but another order can reverse its sign. r²SCAN has no unique form for spins that can tilt. On 60 random magnets with small cells, in the DFT code but with smearing, older PAW data and coarser k-meshes, the spin–orbit part in its multicollinear form, which we trust less, differed from the projected form's by a median of 21%, and had the other sign for 6. In the projected form, second variation came within 10% of self-consistent runs for 56 of the 58 of those that had both."}, "notes": ["The anisotropy is for 0 K, and includes the dipolar energy. We haven't tested the orbital moments against measurements.", "An element's sites are numbered as they come in the structure.", "The remaining notes are on the crystal's structure and ground state.", "r²SCAN can give a metal moments that are too large, or that the real one lacks, and can choose the wrong order."], "caution": "Some of these results are doubtful; see the notes after them.", "values": {"anisotropy_constant_MJ_per_m3": -0.0053, "anisotropy_energy_meV_per_magnetic_atom": -0.0023, "easy_plane_at_right_angles_to": "c", "direction_is_clear_of_the_k_point_error": false, "spin_magnetisation_T": 0.19, "orbital_moments_μB": {"spins along c": {"Ti1": -0.011, "Ti2": -0.008, "Ti3": -0.004, "Mn1": 0.01, "Mn2": 0.01}, "spins along a": {"Ti1": -0.011, "Ti2": -0.008, "Ti3": -0.003, "Mn1": 0.01, "Mn2": 0.006}}}, "structure": {"cell": {"a": 3.037, "c": 15.271}, "sites": [["Ti", "1a", 0, 0, 0], ["Ti", "2g", 0, 0, 0.2019], ["Ti", "2g", 0, 0, 0.386], ["Mn", "2h", 0.5, 0.5, 0.098], ["Mn", "2h", 0.5, 0.5, 0.2991], ["Al", "1d", 0.5, 0.5, 0.5]], "relaxed_in": "r²SCAN", "starting_structure": "a calculated one from the Alexandria database"}, "ground_state": {"method": "r²SCAN", "program": "dft", "energy_above_hull_meV_per_atom": 22, "magnetic_order": "ferrimagnetic", "kind_of_order_is_decided_in_this_method": false}, "notes_on_the_results": {"notes": ["Spin–orbit coupling is added to the collinear state by second variation. In r²SCAN the spin moments within atomic spheres are Ti1 −0.92, Ti2 −0.60, Ti3 −0.18, Mn1 2.40, Mn2 0.50 μB. The magnetic atoms are taken to be those of Mn1.", "The spins come out lying in the plane at right angles to c. Along c they cost 0.0023 meV per magnetic atom more, so K = −0.0053 MJ/m³, to within about 0.0057 from the k-points and how they are summed. K is too near its error, so which direction is easier isn't settled.", "In meV per magnetic atom, the energy along a less that along c is made of +0.0193 from spin–orbit coupling in second variation with smearing, −0.0050 from removing the smearing and −0.0166 from the dipolar fields between the atoms (without a sample's shape). Half the change in each element's spin–orbit energy is Ti +0.0026, Mn +0.0174, Al −0.0001. That splits what two elements cause together equally between them, and would add up to the first part if second order were exact.", "Orbital moments are means over a site's atoms, projected on orthogonalised (Löwdin) atomic orbitals, in second variation, and positive where parallel to the atom's spin.", "The anisotropy field 2|K|/M would be 0.069 T, but no field, magnetic hardness or energy product is given as a value, since K's sign isn't settled.", "The dipolar part is summed over the spin density of the run without spin–orbit coupling. It leaves out each atom's field on itself, taking an atom to be all the points that lie nearest to it. With touching spheres as the atoms, it would be −0.0157 meV per magnetic atom, in place of −0.0166.", "In its projected form, r²SCAN sees the spin density only along the direction that is being tested, so a tilt of the spins away from that direction has no exchange field.", "The finest k-mesh has 2,304 points. The directions' energies are summed on it by tetrahedra, which have no smearing but converge more slowly with the k-mesh. The density, the spin and orbital moments and the elements' shares have a Gaussian smearing of 0.1 eV. The PAW data and the cutoff, of 528 eV, are the defaults of the DFT code.", "The remaining notes are on the crystal's structure and ground state.", "The magnetic order is undecided, since the lowest states are too close to rank with confidence."]}, "run_times": {"this_property": ["r²SCAN single point (10 atoms, 288 k-points, spin-polarised): 25 s on 4 vCPUs (Intel Xeon).", "NumPy and SciPy, dipolar sum over the spin density: 5 s on 4 vCPUs (Intel Xeon).", "r²SCAN single point with force-theorem magnetic anisotropy, continued from the converged state (10 atoms, 288 k-points, 2,304-point k-mesh for the non-self-consistent bands, spin-polarised): 2.1 min on 4 vCPUs (Intel Xeon).", "Together these used 10 vCPU-minutes."]}}